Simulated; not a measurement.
{"formula": "In2(CN2)3", "space_group": "R-3c", "property": "effective masses", "method": {"name": "r²SCAN without spin–orbit coupling or phonons, as the bare bands' conductivity masses, averaged over each edge's carriers at 300 K", "program": "The DFT code and BoltzTraP2 26.3.1", "known_error": "In our tests against HSE06 with spin–orbit coupling, r²SCAN's mean masses were 8% off for the electrons of 12 semiconductors and 13% off for the holes of nine, which were mostly too light."}, "notes": ["A carrier's mass is the harmonic mean over directions.", "The distance to the next band is the least at one k-point, among the states within 0.1 eV of the edge.", "Coordinates of k are in the reciprocal axes of the conventional cell.", "The remaining notes are on the crystal's structure and ground state.", "The gap in r²SCAN is typically 20 to 30% too narrow, by our tests."], "structure": {"cell": {"a": 6.094, "c": 28.914}, "sites": [["In", "12c", 0, 0, 0.1638], ["C", "18e", 0.303, 0, 0.25], ["N", "36f", 0.0047, 0.3987, 0.9574]], "relaxed_in": "r²SCAN", "starting_structure": "a calculated one from the Alexandria database"}, "values": {"electron_mass_mₑ": 0.82, "electron_masses_by_direction_mₑ": {"in the ab plane": 1.4, "along c": 0.45}, "electron_density_of_states_mass_mₑ": 0.93, "effective_density_of_conduction_states_at_300_K_per_cm3": 2.3e+19, "conduction_bottom_at": "Γ", "distance_to_the_next_conduction_band_eV": 1.15, "hole_mass_mₑ": 2.9, "hole_masses_by_direction_mₑ": {"in the ab plane": 3.3, "along c": 2.2}, "hole_density_of_states_mass_mₑ": 7.2, "effective_density_of_valence_states_at_300_K_per_cm3": 4.8e+20, "valence_top_at": "near k = (0.08, 0.08, 0)", "distance_to_the_next_valence_band_eV": 0.0}, "ground_state": {"method": "r²SCAN", "program": "dft", "energy_above_hull_meV_per_atom": 0, "magnetic_order": "none"}, "notes_on_the_results": {"notes": ["The valence band comes within 0.02 eV of its top at Γ too."]}, "run_times": {"this_property": ["r²SCAN single point with band energies, 3 runs (22 atoms, 32 k-points): from 8 s (bands at 1 k-point) to 11 s (bands at 28 k-points) on 4 vCPUs (AMD EPYC), summing to 28 s.", "r²SCAN single point with band energies, 4 runs (22 atoms, 32 k-points): from 9 s (bands at 160 k-points) to 23 s (bands at 320 k-points) on 16 vCPUs (AMD EPYC), summing to 62 s.", "BoltzTraP2, band interpolation and Boltzmann transport (22 atoms, 5 bands, 437 irreducible k-points): 18 s on 4 vCPUs (AMD EPYC).", "Together these used 20 vCPU-minutes."]}}